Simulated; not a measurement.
{"formula": "Mo2Ga4Al3", "space_group": "C2/m", "property": "electric field gradients and quadrupole couplings", "method": {"name": "r²SCAN", "program": "dft", "known_error": "In our tests on 74 crystals, 83 quadrupole couplings of various elements lay typically 10% from the measured ones, and within 25% four times in five, though small ones can be far off."}, "notes": ["The gradients are for atoms at rest. Vzz is the tensor's principal value of largest size. A coupling is the size of eQVzz/h, for the isotope's tabulated quadrupole moment Q (Stone, IAEA, INDC(NDS)-0833, 2021). A site's number counts its element's sites in the structure's order."], "caution": "Some of these results are doubtful; see the notes after them.", "structure": {"cell": {"a": 9.239, "b": 3.619, "c": 8.527, "beta": 109.65}, "sites": [["Mo", "4i", 0.3506, 0, 0.7839], ["Ga", "4i", 0.0195, 0, 0.6716], ["Ga", "4i", 0.3243, 0, 0.1103], ["Al", "2a", 0, 0, 0], ["Al", "4i", 0.3279, 0, 0.4489]], "relaxed_in": "r²SCAN", "starting_structure": "a calculated one from the Alexandria database"}, "values": {"sites": {"Mo": {"Vzz_1e21_V_per_m2": 5.47, "asymmetry": 0.48, "isotope": "95Mo", "quadrupole_coupling_size_MHz": 2.91, "highest_NQR_line_MHz": 0.839}, "Ga1": {"Vzz_1e21_V_per_m2": -4.05, "asymmetry": 0.78, "isotope": "69Ga", "quadrupole_coupling_size_MHz": 16.8, "highest_NQR_line_MHz": 9.2}, "Ga2": {"Vzz_1e21_V_per_m2": -4.78, "asymmetry": 0.47, "isotope": "69Ga", "quadrupole_coupling_size_MHz": 19.7, "highest_NQR_line_MHz": 10.2}, "Al1": {"Vzz_1e21_V_per_m2": 4.37, "asymmetry": 0.11, "Vzz_axis": "at 89° to its shortest bond (to Mo)", "isotope": "27Al", "quadrupole_coupling_size_MHz": 15.5, "highest_NQR_line_MHz": 4.64}, "Al2": {"Vzz_1e21_V_per_m2": -1.76, "asymmetry": 0.73, "Vzz_axis": "at 71° to its shortest bond (to Al)", "isotope": "27Al", "quadrupole_coupling_size_MHz": 6.25, "highest_NQR_line_MHz": 1.73}}}, "ground_state": {"method": "r²SCAN", "program": "dft", "energy_above_hull_meV_per_atom": 87, "magnetic_order": "none"}, "notes_on_the_results": {"notes": ["By Löwdin's projections, Al1's p orbital along the axis of Vzz holds 0.50 electrons, and the two across it 0.70 each on average; Al2's p orbital along the axis of Vzz holds 0.73 electrons, and the two across it 0.63 each on average. These counts move charge from anions to cations, so they compare only between sites with like neighbours, and to about 0.03 electron. In our tests an imbalance of under 0.2 electron followed the gradient poorly.", "At Mo, Ga1 and Ga2, a coarser mesh of k-points may change the gradient by up to a quarter, or by 0.04 × 10²¹ V/m² where it is small."]}, "run_times": {"this_property": ["r²SCAN single point with electric field gradients, 2 runs (9 atoms): 18 s (1,512 k-points) and 33 s (3,000 k-points) on 16 vCPUs (AMD EPYC).", "r²SCAN single point (9 atoms, 675 k-points): 12 s on 16 vCPUs (AMD EPYC).", "Together these used 17 vCPU-minutes."]}}